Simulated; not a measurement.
{"formula": "NiPdAu2O4", "space_group": "C2/m", "property": "altermagnetism and spin splitting", "method": {"name": "r²SCAN+U (U = 2.4 eV on Ni)", "program": "dft", "known_error": "Its classing of a given order agreed with a second analysis for all 137 antiferromagnets in our tests, so it is as sure as the calculated order and structure."}, "notes": ["The values leave out spin–orbit coupling.", "The remaining notes are on the crystal's structure and ground state.", "r²SCAN+U can choose the wrong magnetic order, or give one to a crystal that really has none."], "caution": "The crystal's structure or ground state is in some doubt; see the notes after the results.", "structure": {"cell": {"a": 12.306, "b": 3.073, "c": 5.329, "beta": 98.01}, "sites": [["Ni", "2a", 0, 0, 0], ["Pd", "2d", 0, 0.5, 0.5], ["Au", "4i", 0.252, 0, 0.7456], ["O", "4i", 0.0844, 0, 0.688], ["O", "4i", 0.4181, 0, 0.8035]], "relaxed_in": "r²SCAN+U (U = 2.4 eV on Ni)", "starting_structure": "a calculated one, made by putting other elements into a structure from the Materials Project or the Crystallography Open Database and relaxing it with the learned potential PET-OMat"}, "values": {"is_altermagnet": false, "largest_spin_moment_within_a_sphere_μB": 1.67}, "ground_state": {"method": "r²SCAN+U", "program": "dft", "energy_above_hull_meV_per_atom": 0, "magnetic_order": "antiferromagnetic"}, "notes_on_the_results": {"notes": ["In the calculated order, spins are opposed in all of the Ni–Ni pairs at 3.07 Å. The real crystal's pattern can be another.", "It isn't an altermagnet, since a translation takes one spin's atoms to the other's, which makes the two spins' bands the same at every k-point. None of the orders that were searched is one.", "The remaining notes are on the crystal's structure and ground state.", "The crystal comes out as a metal with its U, which suits insulators: a U favours moments, and an order of charges or orbitals that would open a gap can be missed."]}}